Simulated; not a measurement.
{"material": "RuSb on β-Ga₂O₃(100)", "family": "contacts to zinc oxide and gallium oxide", "design": {"semiconductor": "beta-Ga2O3", "face": "(100)", "contact": "RuSb"}, "name": "RuSb on β-Ga₂O₃(100)", "semiconductor": "beta-Ga2O3", "semiconductor_face": "(100)", "contact": "RuSb", "contact_structure": "relaxed from COD 9009912", "contact_space_group": "Pnma", "spin": "none, so any magnetic order is left out", "terminating_element": null, "segregated_element": null, "method": "Periodic cells of alternating semiconductor and contact, each with two interfaces and its own orientation of the contact, which takes the strain. The learned potential PET-MAD chose each cell's endings and arrangement. The DFT code then relaxed all but the semiconductor's middle in r²SCAN (PAW, 480 eV). A barrier joins r²SCAN's Fermi level to the bulk's HSE06 band edges through the electrostatic potential in that middle. It and the interface energy are means of the cell's two interfaces. The interface energy is against the bulk semiconductor and the strained contact, whose strain energy is the learned potential's, at the chemical potentials given, which are in the middle of any range that is left free, and against the pure element for any added atoms. That with no reservoir has each cell at the potentials that favour it least, of those that the two crystals allow. A relaxation has settled once its forces are under 0.12 eV/Å and the next step promises under 0.03 eV, or once they are under 0.35 eV/Å and two steps have gained under 0.03 eV.", "check_against_measurements": {"summary": "This method failed its comparison with measurements on such contacts. Against published electron barriers of 28 contacts on ZnO and β-Ga₂O₃, it was 0.57 eV off (root mean square), and 0.28 eV too low on average. The difference between two contacts was 0.75 eV off, which is worse than the 0.25 eV of predicting none, as it makes barriers vary with the metal far more than measured ones do. Compounds and interface energies are unchecked. That comparison came before the search was made to favour stoichiometric faces, and a rerun of most of its cases was still worse than predicting none. The calculated gaps of ZnO and β-Ga₂O₃ are only 2.50 and 4.19 eV, against a measured 3.35 (as quoted in Allen's thesis, University of Canterbury, 2008) and 4.88 (as quoted by Mock et al., Physical Review B 96, 245205, 2017), so hole barriers are probably too low. So these values are this method's, and aren't known to be a real contact's.", "properties": {}}, "notes": ["every interface is clean and at 0 K; the search lets the outer 3 to 4 Å of each crystal mix, which for a reactive metal can take up most or all of the contact, as that may be only 11 Å thick", "the search is short and can miss the lowest arrangement, and the barriers have no image lowering or band bending", "the k-mesh is shifted to leave out the zone's centre, so states at a band's very edge aren't sampled; a negative barrier means that the Fermi level lies in the band, and its size is rough", "in choosing the cells, any more or less O than a stoichiometric face has was priced at whichever end of the semiconductor's range of chemical potentials favours it least"], "caution": "Some of these results are doubtful; see the notes after them.", "electron_barrier_eV": 1.02, "hole_barrier_eV": 3.16, "hse06_band_gap_eV": 4.19, "interface_energy_J_per_m2": 1.2, "interface_energy_with_no_reservoir_J_per_m2": 1.31, "values_are": "means over the cells", "cells_without_a_result": 0, "barrier_standard_error_eV": 0.19, "barrier_standard_error_is": "from the 0.27 eV by which such a contact's cells usually scatter", "chemical_potentials_against_the_elements_eV": {"Ga": -2.61, "O": -1.74, "Ru": -0.15, "Sb": -0.15}, "cells": [{"contact_face": "(001)", "contact_strains_percent": [3.4, 1.4], "area_angstrom2": 70.6, "formula": "Ga64O96Ru24Sb31", "electron_barrier_eV": 0.99, "hole_barrier_eV": 3.2, "interface_energy_J_per_m2": 1.22, "k_mesh": [4, 2, 1], "largest_force_eV_per_angstrom": 0.081, "relaxation_settled": true, "thickest_mixed_layer_angstrom": 0.0, "contact_atoms": 55, "contact_atoms_over_3.6_angstrom_from_the_semiconductors": 51, "structure_from_the_learned_potential": {"lattice_angstrom": [[6.077, 0.0, 0.0], [0.0, 11.616, 0.0], [-3.293, -5.485, 42.217]], "species": ["Sb", "Sb", "Sb", "Ru", "Ru", "Ru", "Ru", "Ru", "Ru", "Sb", "Sb", "Sb", "Sb", "Sb", "Sb", "Sb", "O", "O", "O", "O", "O", "O", "O", "O", "Ga", "Ga", "Ga", "Ga", "Ga", "Ga", "Ga", "Ga", "O", "O", "O", "O", "O", "O", "O", "O", "Ga", "Ga", "Ga", "Ga", "Ga", "Ga", "Ga", "Ga", "O", "O", "O", "O", "O", "O", "O", "O", "O", "O", "O", "O", "O", "O", "O", "O", "Ga", "Ga", "Ga", "Ga", "Ga", "Ga", "Ga", "Ga", "O", "O", "O", "O", "O", "O", "O", "O", "Ga", "Ga", "Ga", "Ga", "Ga", "Ga", "Ga", "Ga", "O", "O", "O", "O", "O", "O", "O", "O", "O", "O", "O", "O", "O", "O", "O", "O", "Ga", "Ga", "Ga", "Ga", "Ga", "Ga", "Ga", "Ga", "O", "O", "O", "O", "O", "O", "O", "O", "Ga", "Ga", "Ga", "Ga", "Ga", "Ga", "Ga", "Ga", "O", "O", "O", "O", "O", "O", "O", "O", "O", "O", "O", "O", "O", "O", "O", "O", "Ga", "Ga", "Ga", "Ga", "Ga", "Ga", "Ga", "Ga", "O", "O", "O", "O", "O", "O", "O", "O", "Ga", "Ga", "Ga", "Ga", "Ga", "Ga", "Ga", "Ga", "O", "O", "O", "O", "O", "O", "O", "O", "Sb", "Sb", "Sb", "Sb", "Sb", "Sb", "Ru", "Ru", "Ru", "Ru", "Ru", "Ru", "Sb", "Sb", "Sb", "Sb", "Sb", "Sb", "Ru", "Ru", "Ru", "Ru", "Ru", "Ru", "Sb", "Sb", "Sb", "Sb", "Sb", "Sb", "Ru", "Ru", "Ru", "Ru", "Ru", "Ru", "Sb", "Sb", "Sb"], "cartesian_positions_angstrom": [[1.269, 8.865, -17.62], [1.33, 5.003, -17.559], [1.356, 1.101, -17.526], [5.62, 10.955, -16.789], [5.623, 6.837, -16.792], [5.546, 2.983, -16.704], [2.498, 3.067, -16.196], [2.563, 7.109, -16.127], [2.583, 10.569, -16.11], [4.679, 8.888, -15.531], [4.131, 5.009, -15.554], [4.09, 1.09, -15.394], [0.672, 6.379, -14.403], [0.674, 11.062, -14.366], [0.701, 3.242, -14.355], [2.373, 8.737, -13.83], [4.557, 1.689, -10.994], [1.526, 1.689, -11.004], [1.51, 7.492, -10.996], [4.564, 7.492, -10.99], [1.507, 10.019, -10.972], [1.526, 4.209, -10.989], [4.56, 10.018, -10.963], [4.557, 4.206, -10.979], [6.077, 2.944, -10.729], [3.046, 8.753, -10.715], [3.043, 2.944, -10.703], [6.066, 8.753, -10.689], [4.557, 0.054, -10.08], [1.516, 0.056, -10.085], [4.558, 5.85, -10.083], [1.518, 5.85, -10.085], [6.076, 0.066, -9.031], [3.035, 0.063, -9.034], [3.037, 5.868, -9.035], [6.078, 5.868, -9.033], [0.004, 2.916, -8.834], [3.037, 8.722, -8.824], [6.076, 8.721, -8.81], [3.04, 2.915, -8.82], [4.565, 2.949, -7.797], [1.518, 2.95, -7.796], [1.522, 8.758, -7.787], [4.552, 8.758, -7.788], [6.076, 11.575, -7.062], [3.037, 11.578, -7.063], [3.038, 5.765, -7.063], [6.077, 5.767, -7.063], [1.52, 10.378, -6.961], [4.556, 10.378, -6.963], [4.56, 4.568, -6.965], [1.52, 4.568, -6.962], [1.518, 1.347, -6.873], [4.559, 1.348, -6.874], [1.52, 7.153, -6.871], [4.556, 7.153, -6.872], [0.001, 5.966, -5.051], [0.0, 0.159, -5.05], [3.039, 5.966, -5.051], [3.039, 0.159, -5.05], [0.0, 8.578, -4.931], [0.0, 2.77, -4.931], [3.038, 8.578, -4.931], [3.038, 2.77, -4.931], [1.519, 7.369, -4.864], [1.519, 1.561, -4.864], [4.557, 7.369, -4.864], [4.557, 1.561, -4.864], [0.0, 4.38, -4.054], [0.0, 10.188, -4.054], [3.038, 4.38, -4.054], [3.038, 10.188, -4.054], [1.519, 4.423, -3.02], [1.519, 10.231, -3.02], [4.557, 4.423, -3.02], [4.557, 10.231, -3.02], [1.519, 7.234, -2.931], [1.519, 1.426, -2.931], [4.557, 7.234, -2.931], [4.557, 1.426, -2.931], [3.038, 7.276, -1.897], [3.038, 1.469, -1.897], [0.0, 7.276, -1.897], [0.0, 1.469, -1.897], [1.519, 4.288, -1.087], [1.519, 10.096, -1.087], [4.557, 4.288, -1.087], [4.557, 10.096, -1.087], [3.038, 3.079, -1.02], [3.038, 8.886, -1.02], [0.0, 3.079, -1.02], [0.0, 8.886, -1.02], [3.038, 5.69, -0.913], [3.038, 11.498, -0.913], [0.0, 5.69, -0.913], [0.0, 11.498, -0.913], [1.519, 4.504, 0.913], [1.519, 10.312, 0.913], [4.557, 4.504, 0.913], [4.557, 10.312, 0.913], [1.519, 7.116, 1.02], [1.519, 1.308, 1.02], [4.557, 7.116, 1.02], [4.557, 1.308, 1.02], [3.038, 5.907, 1.087], [3.038, 0.099, 1.087], [0.0, 5.907, 1.087], [0.0, 0.099, 1.087], [1.519, 2.918, 1.897], [1.519, 8.726, 1.897], [4.557, 2.918, 1.897], [4.557, 8.726, 1.897], [3.038, 2.961, 2.931], [3.038, 8.769, 2.931], [0.0, 2.961, 2.931], [0.0, 8.769, 2.931], [3.038, 5.772, 3.02], [3.038, 11.58, 3.02], [0.0, 5.772, 3.02], [0.0, 11.58, 3.02], [4.557, 5.814, 4.054], [4.557, 0.006, 4.054], [1.519, 5.814, 4.054], [1.519, 0.006, 4.054], [3.038, 2.826, 4.864], [3.038, 8.634, 4.864], [0.0, 2.826, 4.864], [0.0, 8.634, 4.864], [4.557, 1.616, 4.931], [4.557, 7.424, 4.931], [1.519, 1.616, 4.931], [1.519, 7.424, 4.931], [4.557, 4.229, 5.054], [4.557, 10.035, 5.054], [1.519, 4.229, 5.052], [1.519, 10.035, 5.052], [6.077, 3.044, 6.872], [3.038, 3.044, 6.873], [6.08, 8.847, 6.878], [3.037, 8.847, 6.878], [6.076, 11.429, 6.965], [6.078, 5.628, 6.973], [3.036, 11.43, 6.965], [3.036, 5.628, 6.972], [1.518, 10.232, 7.063], [1.518, 4.429, 7.063], [4.556, 4.433, 7.062], [4.556, 10.233, 7.064], [0.009, 7.247, 7.804], [0.002, 1.437, 7.783], [3.036, 1.437, 7.784], [3.035, 7.247, 7.803], [4.56, 7.28, 8.824], [4.558, 1.47, 8.807], [1.523, 7.279, 8.846], [1.518, 1.469, 8.816], [1.518, 4.325, 9.038], [4.557, 4.325, 9.033], [1.519, 10.13, 9.039], [4.558, 10.13, 9.035], [3.04, 4.344, 10.085], [3.04, 10.142, 10.087], [6.075, 4.344, 10.084], [6.076, 10.142, 10.086], [4.559, 7.252, 10.705], [4.549, 1.443, 10.688], [1.522, 1.443, 10.698], [1.527, 7.251, 10.744], [3.051, 5.987, 10.984], [6.071, 0.182, 10.969], [6.073, 5.986, 10.986], [3.04, 0.182, 10.966], [3.05, 8.51, 11.013], [6.071, 8.51, 11.009], [3.036, 2.698, 10.989], [6.067, 2.698, 10.99], [1.017, 11.487, 14.074], [1.028, 3.012, 14.075], [1.031, 7.252, 14.016], [3.519, 5.3, 14.989], [3.459, 9.199, 14.968], [3.636, 1.432, 15.241], [5.24, 7.29, 15.769], [5.273, 3.427, 15.863], [5.258, 11.029, 15.854], [2.236, 3.367, 16.427], [2.222, 11.142, 16.437], [2.205, 7.234, 16.363], [0.41, 1.43, 17.176], [0.441, 5.347, 17.147], [0.461, 9.158, 17.172], [4.074, 7.256, 18.236], [4.077, 11.094, 18.326], [4.07, 3.391, 18.336], [2.316, 5.347, 18.955], [2.321, 9.157, 18.974], [2.297, 1.433, 18.996], [5.348, 5.362, 19.602], [5.349, 9.141, 19.628], [5.332, 1.43, 19.62], [1.082, 7.246, 20.398], [1.067, 11.102, 20.362], [1.062, 3.394, 20.327], [3.457, 5.327, 21.446], [3.459, 9.173, 21.482], [3.453, 1.44, 21.472], [5.263, 7.24, 22.244], [5.268, 11.109, 22.219], [5.257, 3.394, 22.175], [2.221, 7.233, 22.872], [2.222, 11.116, 22.858], [2.198, 3.398, 22.827], [0.428, 5.305, 23.574], [0.476, 9.177, 23.53], [0.438, 1.453, 23.534]]}, "structure_relaxed_in_r2scan": {"lattice_angstrom": [[6.077, 0.0, 0.0], [0.0, 11.616, 0.0], [-3.239, -5.502, 42.334]], "species": ["Sb", "Sb", "Sb", "Ru", "Ru", "Ru", "Ru", "Ru", "Ru", "Sb", "Sb", "Sb", "Sb", "Sb", "Sb", "Sb", "O", "O", "O", "O", "O", "O", "O", "O", "Ga", "Ga", "Ga", "Ga", "Ga", "Ga", "Ga", "Ga", "O", "O", "O", "O", "O", "O", "O", "O", "Ga", "Ga", "Ga", "Ga", "Ga", "Ga", "Ga", "Ga", "O", "O", "O", "O", "O", "O", "O", "O", "O", "O", "O", "O", "O", "O", "O", "O", "Ga", "Ga", "Ga", "Ga", "Ga", "Ga", "Ga", "Ga", "O", "O", "O", "O", "O", "O", "O", "O", "Ga", "Ga", "Ga", "Ga", "Ga", "Ga", "Ga", "Ga", "O", "O", "O", "O", "O", "O", "O", "O", "O", "O", "O", "O", "O", "O", "O", "O", "Ga", "Ga", "Ga", "Ga", "Ga", "Ga", "Ga", "Ga", "O", "O", "O", "O", "O", "O", "O", "O", "Ga", "Ga", "Ga", "Ga", "Ga", "Ga", "Ga", "Ga", "O", "O", "O", "O", "O", "O", "O", "O", "O", "O", "O", "O", "O", "O", "O", "O", "Ga", "Ga", "Ga", "Ga", "Ga", "Ga", "Ga", "Ga", "O", "O", "O", "O", "O", "O", "O", "O", "Ga", "Ga", "Ga", "Ga", "Ga", "Ga", "Ga", "Ga", "O", "O", "O", "O", "O", "O", "O", "O", "Sb", "Sb", "Sb", "Sb", "Sb", "Sb", "Ru", "Ru", "Ru", "Ru", "Ru", "Ru", "Sb", "Sb", "Sb", "Sb", "Sb", "Sb", "Ru", "Ru", "Ru", "Ru", "Ru", "Ru", "Sb", "Sb", "Sb", "Sb", "Sb", "Sb", "Ru", "Ru", "Ru", "Ru", "Ru", "Ru", "Sb", "Sb", "Sb"], "cartesian_positions_angstrom": [[1.29, 8.871, -17.605], [1.329, 5.004, -17.608], [1.361, 1.12, -17.632], [5.596, 10.978, -16.852], [5.557, 6.842, -16.773], [5.533, 3.02, -16.774], [2.47, 3.034, -16.209], [2.458, 7.008, -16.127], [2.519, 10.704, -16.129], [4.55, 8.927, -15.701], [4.136, 4.963, -15.594], [4.194, 1.137, -15.507], [0.557, 6.37, -14.322], [0.593, 10.996, -14.355], [0.659, 3.331, -14.369], [2.414, 8.729, -13.883], [4.558, 1.686, -10.978], [1.529, 1.688, -10.972], [1.507, 7.488, -10.942], [4.562, 7.489, -10.966], [1.504, 10.016, -10.918], [1.531, 4.204, -10.953], [4.563, 10.014, -10.946], [4.559, 4.204, -10.962], [6.081, 2.939, -10.735], [3.041, 8.75, -10.734], [3.046, 2.94, -10.705], [6.067, 8.747, -10.689], [4.559, 0.049, -10.081], [1.517, 0.056, -10.064], [4.559, 5.849, -10.079], [1.52, 5.844, -10.062], [6.071, 0.07, -9.011], [3.043, 0.068, -9.016], [3.044, 5.858, -9.012], [6.074, 5.858, -9.01], [0.003, 2.92, -8.83], [3.038, 8.724, -8.826], [6.072, 8.722, -8.801], [3.044, 2.917, -8.813], [4.566, 2.949, -7.798], [1.519, 2.951, -7.801], [1.524, 8.758, -7.798], [4.548, 8.76, -7.792], [6.077, 11.572, -7.057], [3.038, 11.577, -7.059], [3.042, 5.762, -7.054], [6.076, 5.765, -7.055], [1.521, 10.374, -6.951], [4.554, 10.376, -6.946], [4.561, 4.56, -6.944], [1.52, 4.565, -6.952], [1.52, 1.349, -6.865], [4.559, 1.346, -6.863], [1.521, 7.152, -6.865], [4.555, 7.155, -6.862], [0.002, 5.973, -5.036], [0.001, 0.163, -5.037], [3.038, 5.973, -5.034], [3.038, 0.164, -5.037], [0.0, 8.578, -4.931], [0.0, 2.77, -4.931], [3.038, 8.578, -4.931], [3.038, 2.77, -4.931], [1.519, 7.369, -4.864], [1.519, 1.561, -4.864], [4.557, 7.369, -4.864], [4.557, 1.561, -4.864], [0.0, 4.38, -4.054], [0.0, 10.188, -4.054], [3.038, 4.38, -4.054], [3.038, 10.188, -4.054], [1.519, 4.423, -3.02], [1.519, 10.231, -3.02], [4.557, 4.423, -3.02], [4.557, 10.231, -3.02], [1.519, 7.234, -2.931], [1.519, 1.426, -2.931], [4.557, 7.234, -2.931], [4.557, 1.426, -2.931], [3.038, 7.276, -1.897], [3.038, 1.469, -1.897], [0.0, 7.276, -1.897], [0.0, 1.469, -1.897], [1.519, 4.288, -1.087], [1.519, 10.096, -1.087], [4.557, 4.288, -1.087], [4.557, 10.096, -1.087], [3.038, 3.079, -1.02], [3.038, 8.886, -1.02], [0.0, 3.079, -1.02], [0.0, 8.886, -1.02], [3.038, 5.69, -0.913], [3.038, 11.498, -0.913], [0.0, 5.69, -0.913], [0.0, 11.498, -0.913], [1.519, 4.504, 0.913], [1.519, 10.312, 0.913], [4.557, 4.504, 0.913], [4.557, 10.312, 0.913], [1.519, 7.116, 1.02], [1.519, 1.308, 1.02], [4.557, 7.116, 1.02], [4.557, 1.308, 1.02], [3.038, 5.907, 1.087], [3.038, 0.099, 1.087], [0.0, 5.907, 1.087], [0.0, 0.099, 1.087], [1.519, 2.918, 1.897], [1.519, 8.726, 1.897], [4.557, 2.918, 1.897], [4.557, 8.726, 1.897], [3.038, 2.961, 2.931], [3.038, 8.769, 2.931], [0.0, 2.961, 2.931], [0.0, 8.769, 2.931], [3.038, 5.772, 3.02], [3.038, 11.58, 3.02], [0.0, 5.772, 3.02], [0.0, 11.58, 3.02], [4.557, 5.814, 4.054], [4.557, 0.006, 4.054], [1.519, 5.814, 4.054], [1.519, 0.006, 4.054], [3.038, 2.826, 4.864], [3.038, 8.634, 4.864], [0.0, 2.826, 4.864], [0.0, 8.634, 4.864], [4.557, 1.616, 4.931], [4.557, 7.424, 4.931], [1.519, 1.616, 4.931], [1.519, 7.424, 4.931], [4.556, 4.225, 5.04], [4.557, 10.03, 5.039], [1.517, 4.223, 5.035], [1.516, 10.03, 5.035], [6.076, 3.042, 6.863], [3.034, 3.041, 6.862], [6.078, 8.846, 6.866], [3.035, 8.844, 6.866], [6.075, 11.432, 6.948], [6.077, 5.63, 6.955], [3.034, 11.433, 6.946], [3.034, 5.632, 6.954], [1.517, 10.231, 7.057], [1.517, 4.43, 7.057], [4.555, 4.433, 7.058], [4.554, 10.233, 7.058], [0.005, 7.245, 7.805], [-0.002, 1.434, 7.787], [3.031, 1.434, 7.785], [3.03, 7.244, 7.806], [4.557, 7.278, 8.815], [4.552, 1.468, 8.799], [1.517, 7.278, 8.837], [1.516, 1.469, 8.812], [1.516, 4.324, 9.017], [4.552, 4.326, 9.013], [1.517, 10.137, 9.017], [4.553, 10.136, 9.013], [3.036, 4.344, 10.078], [3.036, 10.144, 10.078], [6.071, 4.346, 10.072], [6.072, 10.143, 10.073], [4.556, 7.253, 10.707], [4.549, 1.443, 10.688], [1.516, 1.445, 10.708], [1.522, 7.252, 10.749], [3.047, 5.99, 10.949], [6.066, 0.184, 10.935], [6.068, 5.99, 10.95], [3.037, 0.183, 10.944], [3.046, 8.51, 10.97], [6.069, 8.51, 10.973], [3.039, 2.699, 10.966], [6.064, 2.698, 10.954], [1.188, 11.342, 14.082], [1.196, 3.159, 14.071], [1.272, 7.28, 14.073], [3.576, 5.348, 15.143], [3.525, 9.157, 15.156], [3.575, 1.446, 15.282], [5.388, 7.274, 15.767], [5.394, 3.352, 15.824], [5.392, 11.146, 15.834], [2.344, 3.43, 16.476], [2.334, 11.104, 16.492], [2.307, 7.222, 16.519], [0.483, 1.443, 17.26], [0.456, 5.32, 17.231], [0.468, 9.188, 17.234], [4.13, 7.252, 18.389], [4.134, 11.124, 18.405], [4.143, 3.379, 18.404], [2.342, 5.294, 19.061], [2.343, 9.199, 19.055], [2.356, 1.456, 19.075], [5.382, 5.321, 19.663], [5.381, 9.183, 19.663], [5.389, 1.44, 19.686], [1.143, 7.25, 20.427], [1.132, 11.127, 20.439], [1.116, 3.382, 20.444], [3.5, 5.299, 21.53], [3.498, 9.195, 21.536], [3.521, 1.447, 21.55], [5.336, 7.244, 22.291], [5.337, 11.107, 22.313], [5.333, 3.393, 22.33], [2.303, 7.25, 22.894], [2.286, 11.141, 22.92], [2.267, 3.359, 22.939], [0.502, 5.339, 23.614], [0.533, 9.176, 23.565], [0.475, 1.43, 23.638]]}}, {"contact_face": "(001)", "contact_strains_percent": [6.1, -1.2], "area_angstrom2": 70.6, "formula": "Ga64O96Ru24Sb30", "electron_barrier_eV": 1.06, "hole_barrier_eV": 3.12, "interface_energy_J_per_m2": 1.19, "k_mesh": [6, 2, 1], "largest_force_eV_per_angstrom": 0.065, "relaxation_settled": true, "thickest_mixed_layer_angstrom": 0.0, "contact_atoms": 54, "contact_atoms_over_3.6_angstrom_from_the_semiconductors": 48, "structure_from_the_learned_potential": {"lattice_angstrom": [[0.0, 5.808, 0.0], [-12.153, 0.0, 0.0], [-5.548, 0.453, 42.352]], "species": ["Sb", "Sb", "Sb", "Ru", "Ru", "Ru", "Ru", "Ru", "Ru", "Sb", "Sb", "Sb", "Sb", "Sb", "Sb", "O", "O", "O", "O", "O", "O", "O", "O", "Ga", "Ga", "Ga", "Ga", "Ga", "Ga", "Ga", "Ga", "O", "O", "O", "O", "O", "O", "O", "O", "Ga", "Ga", "Ga", "Ga", "Ga", "Ga", "Ga", "Ga", "O", "O", "O", "O", "O", "O", "O", "O", "O", "O", "O", "O", "O", "O", "O", "O", "Ga", "Ga", "Ga", "Ga", "Ga", "Ga", "Ga", "Ga", "O", "O", "O", "O", "O", "O", "O", "O", "Ga", "Ga", "Ga", "Ga", "Ga", "Ga", "Ga", "Ga", "O", "O", "O", "O", "O", "O", "O", "O", "O", "O", "O", "O", "O", "O", "O", "O", "Ga", "Ga", "Ga", "Ga", "Ga", "Ga", "Ga", "Ga", "O", "O", "O", "O", "O", "O", "O", "O", "Ga", "Ga", "Ga", "Ga", "Ga", "Ga", "Ga", "Ga", "O", "O", "O", "O", "O", "O", "O", "O", "O", "O", "O", "O", "O", "O", "O", "O", "Ga", "Ga", "Ga", "Ga", "Ga", "Ga", "Ga", "Ga", "O", "O", "O", "O", "O", "O", "O", "O", "Ga", "Ga", "Ga", "Ga", "Ga", "Ga", "Ga", "Ga", "O", "O", "O", "O", "O", "O", "O", "O", "Sb", "Sb", "Sb", "Sb", "Sb", "Sb", "Ru", "Ru", "Ru", "Ru", "Ru", "Ru", "Sb", "Sb", "Sb", "Sb", "Sb", "Sb", "Ru", "Ru", "Ru", "Ru", "Ru", "Ru", "Sb", "Sb", "Sb", "Sb", "Sb", "Sb", "Ru", "Ru", "Ru", "Ru", "Ru", "Ru", "Sb", "Sb", "Sb"], "cartesian_positions_angstrom": [[-8.614, 3.661, -17.405], [-0.518, 3.661, -17.404], [-4.566, 3.666, -17.398], [-10.644, 1.967, -16.701], [-6.592, 1.968, -16.671], [-2.544, 1.968, -16.67], [-10.642, 4.911, -16.191], [-6.593, 4.912, -16.176], [-2.537, 4.913, -16.176], [-4.566, 0.722, -15.254], [-8.625, 0.733, -15.267], [-0.506, 0.734, -15.266], [-10.632, 3.109, -14.34], [-2.536, 3.125, -14.324], [-6.578, 3.123, -14.324], [-10.633, 1.69, -10.978], [-4.557, 1.69, -10.986], [-1.516, 1.69, -10.976], [-7.598, 1.689, -10.977], [-4.558, 4.208, -10.984], [-7.602, 4.207, -10.981], [-1.514, 4.207, -10.981], [-10.635, 4.206, -10.973], [-6.077, 2.943, -10.716], [-3.04, 2.943, -10.716], [-9.115, 2.942, -10.696], [-0.001, 2.942, -10.696], [-4.557, 0.046, -10.087], [-7.596, 0.045, -10.082], [-1.517, 0.044, -10.082], [-10.633, 0.046, -10.079], [-3.038, 0.056, -9.033], [-6.075, 0.056, -9.033], [-9.114, 0.057, -9.028], [0.001, 0.057, -9.028], [-6.076, 2.917, -8.824], [-3.038, 2.917, -8.824], [-9.114, 2.917, -8.811], [-12.153, 2.917, -8.811], [-4.557, 2.95, -7.797], [-1.523, 2.95, -7.791], [-7.591, 2.95, -7.791], [-10.634, 2.95, -7.784], [-3.04, 5.766, -7.064], [-6.075, 5.766, -7.064], [-0.001, 5.765, -7.062], [-9.114, 5.765, -7.062], [-7.593, 4.568, -6.956], [-4.557, 4.566, -6.958], [-1.521, 4.568, -6.956], [-10.633, 4.568, -6.953], [-4.557, 1.347, -6.873], [-7.594, 1.346, -6.871], [-1.521, 1.346, -6.871], [-10.634, 1.344, -6.868], [-3.039, 0.16, -5.048], [-0.001, 0.16, -5.048], [-9.113, 0.16, -5.048], [-6.075, 0.16, -5.048], [-3.038, 2.77, -4.931], [0.0, 2.77, -4.931], [-9.115, 2.77, -4.931], [-6.076, 2.77, -4.931], [-1.519, 1.561, -4.864], [-10.634, 1.561, -4.864], [-7.596, 1.561, -4.864], [-4.557, 1.561, -4.864], [-3.038, 4.38, -4.054], [0.0, 4.38, -4.054], [-9.115, 4.38, -4.054], [-6.076, 4.38, -4.054], [-1.519, 4.423, -3.02], [-10.634, 4.423, -3.02], [-7.596, 4.423, -3.02], [-4.557, 4.423, -3.02], [-1.519, 1.426, -2.931], [-10.634, 1.426, -2.931], [-7.596, 1.426, -2.931], [-4.557, 1.426, -2.931], [0.0, 1.469, -1.897], [-9.115, 1.469, -1.897], [-6.076, 1.469, -1.897], [-3.038, 1.469, -1.897], [-1.519, 4.288, -1.087], [-10.634, 4.288, -1.087], [-7.596, 4.288, -1.087], [-4.557, 4.288, -1.087], [0.0, 3.079, -1.02], [-9.115, 3.079, -1.02], [-6.076, 3.079, -1.02], [-3.038, 3.079, -1.02], [0.0, 5.69, -0.913], [-9.115, 5.69, -0.913], [-6.076, 5.69, -0.913], [-3.038, 5.69, -0.913], [-1.519, 4.504, 0.913], [-10.634, 4.504, 0.913], [-7.596, 4.504, 0.913], [-4.557, 4.504, 0.913], [-1.519, 1.308, 1.02], [-10.634, 1.308, 1.02], [-7.596, 1.308, 1.02], [-4.557, 1.308, 1.02], [0.0, 0.099, 1.087], [-9.115, 0.099, 1.087], [-6.076, 0.099, 1.087], [-3.038, 0.099, 1.087], [-1.519, 2.918, 1.897], [-10.634, 2.918, 1.897], [-7.596, 2.918, 1.897], [-4.557, 2.918, 1.897], [0.0, 2.961, 2.931], [-9.115, 2.961, 2.931], [-6.076, 2.961, 2.931], [-3.038, 2.961, 2.931], [0.0, 5.772, 3.02], [-9.115, 5.772, 3.02], [-6.076, 5.772, 3.02], [-3.038, 5.772, 3.02], [-10.634, 0.006, 4.054], [-7.596, 0.006, 4.054], [-4.557, 0.006, 4.054], [-1.519, 0.006, 4.054], [0.0, 2.826, 4.864], [-9.115, 2.826, 4.864], [-6.076, 2.826, 4.864], [-3.038, 2.826, 4.864], [-10.634, 1.616, 4.931], [-7.596, 1.616, 4.931], [-4.557, 1.616, 4.931], [-1.519, 1.616, 4.931], [-10.635, 4.227, 5.05], [-7.597, 4.227, 5.05], [-4.556, 4.227, 5.05], [-1.518, 4.227, 5.05], [-6.076, 3.041, 6.87], [-3.036, 3.04, 6.873], [-9.116, 3.04, 6.872], [0.0, 3.039, 6.875], [-6.077, 5.626, 6.956], [-3.037, 5.627, 6.96], [-9.118, 5.627, 6.96], [-0.001, 5.628, 6.963], [-7.598, 4.429, 7.061], [-4.557, 4.429, 7.061], [-1.519, 4.428, 7.064], [-10.637, 4.428, 7.064], [-6.074, 1.437, 7.785], [-9.118, 1.437, 7.793], [-3.031, 1.437, 7.793], [0.002, 1.437, 7.8], [-7.594, 1.468, 8.812], [-4.555, 1.468, 8.812], [-10.632, 1.467, 8.828], [-1.517, 1.467, 8.829], [-7.597, 4.328, 9.027], [-4.558, 4.328, 9.028], [-1.519, 4.329, 9.035], [-10.636, 4.329, 9.035], [-6.077, 4.342, 10.078], [-3.04, 4.342, 10.083], [-9.114, 4.342, 10.082], [-0.001, 4.342, 10.09], [-7.596, 1.446, 10.697], [-4.556, 1.446, 10.698], [-10.635, 1.446, 10.72], [-1.519, 1.445, 10.721], [-6.075, 0.181, 10.974], [-3.043, 0.179, 10.983], [-9.107, 0.179, 10.982], [-12.151, 0.178, 10.992], [-3.043, 2.699, 10.981], [-0.002, 2.699, 10.99], [-9.113, 2.699, 10.98], [-6.078, 2.698, 10.975], [-1.994, 1.173, 14.263], [-10.117, 1.173, 14.263], [-6.048, 1.196, 14.286], [-8.075, 3.576, 15.231], [-4.047, 3.578, 15.232], [-12.138, 3.591, 15.213], [-2.013, 5.206, 16.115], [-10.109, 5.206, 16.114], [-6.062, 5.209, 16.133], [-2.011, 2.336, 16.614], [-10.117, 2.336, 16.614], [-6.064, 2.337, 16.655], [-12.137, 0.64, 17.34], [-8.09, 0.646, 17.349], [-4.031, 0.645, 17.348], [-10.114, 4.102, 18.585], [-2.01, 4.102, 18.586], [-6.063, 4.112, 18.6], [-8.089, 2.437, 19.229], [-12.136, 2.434, 19.22], [-4.035, 2.437, 19.229], [-8.095, 5.342, 19.829], [-12.14, 5.339, 19.821], [-4.035, 5.342, 19.828], [-10.114, 1.246, 20.556], [-2.006, 1.246, 20.552], [-6.062, 1.245, 20.553], [-8.089, 3.526, 21.736], [-12.135, 3.527, 21.731], [-4.034, 3.528, 21.735], [-10.116, 5.241, 22.473], [-2.008, 5.239, 22.466], [-6.067, 5.239, 22.467], [-10.116, 2.336, 23.064], [-2.009, 2.333, 23.057], [-6.063, 2.334, 23.058], [-8.089, 0.669, 23.708], [-12.138, 0.668, 23.71], [-4.036, 0.662, 23.696]]}, "structure_relaxed_in_r2scan": {"lattice_angstrom": [[0.0, 5.808, 0.0], [-12.153, 0.0, 0.0], [-5.548, 0.318, 42.215]], "species": ["Sb", "Sb", "Sb", "Ru", "Ru", "Ru", "Ru", "Ru", "Ru", "Sb", "Sb", "Sb", "Sb", "Sb", "Sb", "O", "O", "O", "O", "O", "O", "O", "O", "Ga", "Ga", "Ga", "Ga", "Ga", "Ga", "Ga", "Ga", "O", "O", "O", "O", "O", "O", "O", "O", "Ga", "Ga", "Ga", "Ga", "Ga", "Ga", "Ga", "Ga", "O", "O", "O", "O", "O", "O", "O", "O", "O", "O", "O", "O", "O", "O", "O", "O", "Ga", "Ga", "Ga", "Ga", "Ga", "Ga", "Ga", "Ga", "O", "O", "O", "O", "O", "O", "O", "O", "Ga", "Ga", "Ga", "Ga", "Ga", "Ga", "Ga", "Ga", "O", "O", "O", "O", "O", "O", "O", "O", "O", "O", "O", "O", "O", "O", "O", "O", "Ga", "Ga", "Ga", "Ga", "Ga", "Ga", "Ga", "Ga", "O", "O", "O", "O", "O", "O", "O", "O", "Ga", "Ga", "Ga", "Ga", "Ga", "Ga", "Ga", "Ga", "O", "O", "O", "O", "O", "O", "O", "O", "O", "O", "O", "O", "O", "O", "O", "O", "Ga", "Ga", "Ga", "Ga", "Ga", "Ga", "Ga", "Ga", "O", "O", "O", "O", "O", "O", "O", "O", "Ga", "Ga", "Ga", "Ga", "Ga", "Ga", "Ga", "Ga", "O", "O", "O", "O", "O", "O", "O", "O", "Sb", "Sb", "Sb", "Sb", "Sb", "Sb", "Ru", "Ru", "Ru", "Ru", "Ru", "Ru", "Sb", "Sb", "Sb", "Sb", "Sb", "Sb", "Ru", "Ru", "Ru", "Ru", "Ru", "Ru", "Sb", "Sb", "Sb", "Sb", "Sb", "Sb", "Ru", "Ru", "Ru", "Ru", "Ru", "Ru", "Sb", "Sb", "Sb"], "cartesian_positions_angstrom": [[-8.615, 3.81, -17.291], [-0.515, 3.81, -17.291], [-4.565, 3.812, -17.284], [-10.643, 2.063, -16.628], [-6.596, 2.054, -16.586], [-2.536, 2.054, -16.586], [-10.641, 4.982, -15.969], [-6.591, 4.984, -15.959], [-2.538, 4.985, -15.959], [-4.566, 0.899, -15.257], [-8.635, 0.91, -15.264], [-0.496, 0.908, -15.265], [-10.642, 3.123, -14.196], [-2.57, 3.149, -14.176], [-6.556, 3.148, -14.176], [-10.634, 1.67, -10.95], [-4.558, 1.669, -10.976], [-1.512, 1.669, -10.963], [-7.603, 1.668, -10.964], [-4.558, 4.189, -10.963], [-7.604, 4.188, -10.952], [-1.511, 4.188, -10.952], [-10.634, 4.187, -10.939], [-6.077, 2.923, -10.73], [-3.038, 2.923, -10.73], [-9.115, 2.923, -10.702], [0.0, 2.923, -10.702], [-4.557, 0.029, -10.085], [-7.598, 0.028, -10.076], [-1.517, 0.028, -10.076], [-10.634, 0.028, -10.066], [-3.04, 0.045, -9.021], [-6.075, 0.045, -9.021], [-9.113, 0.046, -9.01], [-0.002, 0.046, -9.01], [-6.077, 2.908, -8.828], [-3.037, 2.908, -8.828], [-9.115, 2.908, -8.808], [-12.152, 2.908, -8.809], [-4.557, 2.943, -7.81], [-1.524, 2.944, -7.799], [-7.59, 2.944, -7.799], [-10.634, 2.945, -7.789], [-3.04, 5.76, -7.063], [-6.074, 5.76, -7.063], [-0.002, 5.759, -7.056], [-9.113, 5.759, -7.056], [-7.593, 4.561, -6.953], [-4.557, 4.559, -6.959], [-1.522, 4.561, -6.953], [-10.634, 4.562, -6.946], [-4.557, 1.339, -6.87], [-7.593, 1.338, -6.868], [-1.522, 1.338, -6.868], [-10.634, 1.338, -6.864], [-3.04, 0.164, -5.039], [-0.002, 0.164, -5.036], [-9.113, 0.164, -5.036], [-6.075, 0.164, -5.039], [-3.038, 2.77, -4.931], [0.0, 2.77, -4.931], [-9.115, 2.77, -4.931], [-6.076, 2.77, -4.931], [-1.519, 1.561, -4.864], [-10.634, 1.561, -4.864], [-7.596, 1.561, -4.864], [-4.557, 1.561, -4.864], [-3.038, 4.38, -4.054], [0.0, 4.38, -4.054], [-9.115, 4.38, -4.054], [-6.076, 4.38, -4.054], [-1.519, 4.423, -3.02], [-10.634, 4.423, -3.02], [-7.596, 4.423, -3.02], [-4.557, 4.423, -3.02], [-1.519, 1.426, -2.931], [-10.634, 1.426, -2.931], [-7.596, 1.426, -2.931], [-4.557, 1.426, -2.931], [0.0, 1.469, -1.897], [-9.115, 1.469, -1.897], [-6.076, 1.469, -1.897], [-3.038, 1.469, -1.897], [-1.519, 4.288, -1.087], [-10.634, 4.288, -1.087], [-7.596, 4.288, -1.087], [-4.557, 4.288, -1.087], [0.0, 3.079, -1.02], [-9.115, 3.079, -1.02], [-6.076, 3.079, -1.02], [-3.038, 3.079, -1.02], [0.0, 5.69, -0.913], [-9.115, 5.69, -0.913], [-6.076, 5.69, -0.913], [-3.038, 5.69, -0.913], [-1.519, 4.504, 0.913], [-10.634, 4.504, 0.913], [-7.596, 4.504, 0.913], [-4.557, 4.504, 0.913], [-1.519, 1.308, 1.02], [-10.634, 1.308, 1.02], [-7.596, 1.308, 1.02], [-4.557, 1.308, 1.02], [0.0, 0.099, 1.087], [-9.115, 0.099, 1.087], [-6.076, 0.099, 1.087], [-3.038, 0.099, 1.087], [-1.519, 2.918, 1.897], [-10.634, 2.918, 1.897], [-7.596, 2.918, 1.897], [-4.557, 2.918, 1.897], [0.0, 2.961, 2.931], [-9.115, 2.961, 2.931], [-6.076, 2.961, 2.931], [-3.038, 2.961, 2.931], [0.0, 5.772, 3.02], [-9.115, 5.772, 3.02], [-6.076, 5.772, 3.02], [-3.038, 5.772, 3.02], [-10.634, 0.006, 4.054], [-7.596, 0.006, 4.054], [-4.557, 0.006, 4.054], [-1.519, 0.006, 4.054], [0.0, 2.826, 4.864], [-9.115, 2.826, 4.864], [-6.076, 2.826, 4.864], [-3.038, 2.826, 4.864], [-10.634, 1.616, 4.931], [-7.596, 1.616, 4.931], [-4.557, 1.616, 4.931], [-1.519, 1.616, 4.931], [-10.636, 4.223, 5.038], [-7.597, 4.222, 5.036], [-4.556, 4.222, 5.036], [-1.518, 4.223, 5.038], [-6.076, 3.048, 6.863], [-3.035, 3.047, 6.868], [-9.118, 3.048, 6.867], [0.0, 3.045, 6.871], [-6.076, 5.631, 6.947], [-3.035, 5.633, 6.955], [-9.118, 5.633, 6.954], [-0.0, 5.635, 6.961], [-7.597, 4.434, 7.057], [-4.555, 4.434, 7.057], [-1.517, 4.433, 7.063], [-10.636, 4.434, 7.063], [-6.076, 1.441, 7.789], [-9.121, 1.442, 7.8], [-3.032, 1.442, 7.801], [-0.0, 1.442, 7.812], [-7.595, 1.477, 8.809], [-4.558, 1.477, 8.81], [-10.633, 1.478, 8.831], [-1.52, 1.478, 8.832], [-7.597, 4.339, 9.01], [-4.555, 4.339, 9.01], [-1.518, 4.341, 9.021], [-10.634, 4.341, 9.021], [-6.076, 4.356, 10.066], [-3.04, 4.356, 10.077], [-9.112, 4.356, 10.076], [0.0, 4.357, 10.085], [-7.595, 1.462, 10.702], [-4.557, 1.462, 10.703], [-10.634, 1.462, 10.734], [-1.519, 1.462, 10.735], [-6.076, 0.197, 10.938], [-3.047, 0.196, 10.953], [-9.105, 0.197, 10.952], [-12.152, 0.195, 10.967], [-3.045, 2.716, 10.968], [0.0, 2.718, 10.976], [-9.107, 2.716, 10.966], [-6.076, 2.716, 10.953], [-1.932, 1.231, 14.187], [-10.177, 1.232, 14.189], [-6.067, 1.258, 14.206], [-8.073, 3.464, 15.27], [-4.053, 3.466, 15.262], [-12.137, 3.475, 15.288], [-2.002, 5.202, 15.968], [-10.115, 5.203, 15.971], [-6.062, 5.201, 15.977], [-2.027, 2.323, 16.6], [-10.101, 2.323, 16.605], [-6.061, 2.315, 16.636], [-12.138, 0.568, 17.301], [-8.088, 0.568, 17.301], [-4.034, 0.566, 17.297], [-10.112, 4.073, 18.555], [-2.011, 4.07, 18.554], [-6.062, 4.078, 18.559], [-8.093, 2.357, 19.215], [-12.136, 2.359, 19.205], [-4.034, 2.355, 19.211], [-8.088, 5.282, 19.777], [-12.138, 5.277, 19.771], [-4.035, 5.282, 19.775], [-10.117, 1.205, 20.53], [-2.006, 1.206, 20.524], [-6.062, 1.208, 20.524], [-8.093, 3.494, 21.703], [-12.134, 3.494, 21.702], [-4.035, 3.492, 21.7], [-10.113, 5.228, 22.459], [-2.008, 5.227, 22.451], [-6.065, 5.228, 22.451], [-10.114, 2.34, 23.027], [-2.007, 2.342, 23.012], [-6.064, 2.344, 23.012], [-8.089, 0.628, 23.674], [-12.138, 0.627, 23.675], [-4.036, 0.621, 23.662]]}}], "notes_on_the_results": {"notes": ["the search could add or remove atoms at the chemical potentials given, as if from a reservoir, and the interface energy includes what that gained; had the two crystals been their only source, with pure elements left over, the same cells would give 1.31 J/m², or less if those elements reacted in turn", "the valence edge is the highest level on the k-mesh, without spin–orbit coupling, so the gap and the hole barrier may be a little over this method's converged values"]}, "run_times": ["structure search with the learned potential PET-MAD, 2 runs (214 to 215 atoms): 661 to 864 s each on 16 vCPUs (Intel Xeon).", "r²SCAN relaxation, 2 runs (214 to 215 atoms): 523 to 838 s each on 16 vCPUs (Intel Xeon).", "r²SCAN single point (215 atoms): 1,124 s on 16 vCPUs (Intel Xeon).", "r²SCAN single point (214 atoms): 380 s on 60 vCPUs (Intel Xeon)."]}